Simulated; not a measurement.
{"formula": "C15H15ClN4O4", "space_group": "P-1", "property": "Bader charges", "method": {"name": "r²SCAN+rVV10, with Bader's analysis of the density", "program": "our DFT code", "known_error": "In our tests on over 100 crystals, our DFT code's and VASP's mean charges of an element differed by 0.01 e in the median, and by about 0.3 e at most, in perchlorates, where our DFT code's match a calculation with all the electrons."}, "notes": ["Sites are numbered by element in the order of the structure's list, and are given only where an element's atoms differ by 0.05 e or more.", "A Bader charge is not an oxidation state: in a salt it's usually smaller, and in an alloy it also counts how the atoms share the space.", "Our own script averages the atoms' charges, and gives any maximum of the density on a bond between two like atoms of a non-metal or metalloid to those atoms."], "caution": "The crystal's structure or ground state is in some doubt; see the notes after the results.", "structure": {"cell": {"a": 5.909, "b": 10.649, "c": 12.575, "alpha": 71.98, "beta": 81.23, "gamma": 81.37}, "sites": [["C", "2i", 0.0037, 0.3812, 0.1775], ["C", "2i", 0.0162, 0.2638, 0.0077], ["C", "2i", 0.0824, 0.0776, 0.7605], ["C", "2i", 0.0853, 0.0142, 0.6804], ["C", "2i", 0.1077, 0.047, 0.3232], ["C", "2i", 0.1123, 0.9185, 0.16], ["C", "2i", 0.1702, 0.7459, 0.9072], ["C", "2i", 0.1785, 0.6881, 0.8225], ["C", "2i", 0.1908, 0.3949, 0.0948], ["C", "2i", 0.1944, 0.3369, 0.0101], ["C", "2i", 0.1981, 0.3375, 0.5326], ["C", "2i", 0.3048, 0.979, 0.1645], ["C", "2i", 0.3049, 0.041, 0.246], ["C", "2i", 0.4418, 0.788, 0.5143], ["C", "2i", 0.4567, 0.6742, 0.3735], ["H", "2i", 0.1148, 0.2709, 0.5046], ["H", "2i", 0.1088, 0.3472, 0.6126], ["H", "2i", 0.2309, 0.123, 0.7655], ["H", "2i", 0.236, 0.0054, 0.621], ["H", "2i", 0.2429, 0.1434, 0.4013], ["H", "2i", 0.188, 0.4352, 0.4702], ["H", "2i", 0.2619, 0.8174, 0.4973], ["H", "2i", 0.2779, 0.7177, 0.3718], ["H", "2i", 0.3066, 0.8016, 0.9102], ["H", "2i", 0.3202, 0.6972, 0.756], ["H", "2i", 0.328, 0.4508, 0.0963], ["H", "2i", 0.4541, 0.9749, 0.103], ["H", "2i", 0.453, 0.0872, 0.2507], ["H", "2i", 0.4645, 0.5661, 0.3977], ["H", "2i", 0.4516, 0.293, 0.7108], ["O", "2i", 0.0922, 0.1115, 0.3997], ["O", "2i", 0.1523, 0.5113, 0.2606], ["O", "2i", 0.1638, 0.5737, 0.6586], ["O", "2i", 0.4838, 0.1774, 0.4129], ["N", "2i", 0.0029, 0.5564, 0.7343], ["N", "2i", 0.0363, 0.2067, 0.9203], ["N", "2i", 0.1281, 0.86, 0.0747], ["N", "2i", 0.4365, 0.2849, 0.5478], ["Cl", "2i", 0.4228, 0.3574, 0.9052]], "relaxed_in": "r²SCAN+rVV10", "starting_structure": "a measured one from the Crystallography Open Database"}, "values": {"mean_charges_e": {"C": 0.26, "H": 0.12, "O": -0.87, "N": -0.51, "Cl": -0.21}, "charges_of_unlike_sites_e": {"C1": 0.24, "C2": 0.44, "C3": -0.03, "C4": -0.02, "C5": 0.6, "C6": 0.44, "C7": 0.0, "C8": 0.02, "C9": 0.05, "C10": 0.07, "C11": 0.32, "C12": -0.04, "C13": -0.03, "C14": 1.51, "C15": 0.34, "H1": 0.06, "H2": 0.06, "H3": 0.08, "H4": 0.1, "H5": 0.66, "H6": 0.06, "H7": 0.1, "H8": 0.05, "H9": 0.1, "H10": 0.14, "H11": 0.13, "H12": 0.08, "H13": 0.07, "H14": 0.05, "H15": 0.05, "O1": -1.23, "O2": -0.5, "O3": -0.5, "O4": -1.27, "N1": 0.35, "N2": -0.53, "N3": -0.54, "N4": -1.31}, "mean_basin_volumes_Å3": {"C": 9.5, "H": 5.7, "O": 16.5, "N": 11.7, "Cl": 27.4}}, "ground_state": {"method": "r²SCAN+rVV10", "program": "our DFT code", "energy_above_hull_meV_per_atom": 364, "magnetic_order": "none"}, "notes_on_the_results": {"notes": ["The remaining notes are on the crystal's structure and ground state.", "Its volume ends 7% smaller than in the measured structure from which it began. The calculation leaves out thermal and zero-point expansion.", "In our tests on crystals of molecules, so narrow a gap in r²SCAN+rVV10 was typically 25 to 40% narrower than HSE06's, which may itself be too narrow."]}, "run_times": {"this_property": ["Our DFT code, r²SCAN+rVV10 single point with Bader charges (78 atoms, 72 k-points): 83 s on 16 vCPUs (Intel Xeon)."]}}